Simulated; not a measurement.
{"formula": "YB4", "space_group": "P4/mbm", "property": "optical response and colour of a metal", "method": {"name": "r²SCAN", "program": "dft", "known_error": "In our tests on 21 metals, its reflectance near 633 nm missed the measured one by 4 percentage points in the median, but by 19 to 28 in copper, TiN and AuAl₂, and in an earlier test by 38 in VN."}, "notes": ["The spectrum is that of independent particles, without local fields or spin–orbit coupling. The free electrons' damping isn't calculated, but taken as 0.1 eV. The transitions between bands are smeared by 0.1 eV, and their lifetimes, which would smooth peaks and dips, are left out.", "A reflectance is a flat surface's at normal incidence, and the colour is that of its mirror reflection in daylight. They and ε are means over polarisations. The film is free-standing and has that mean ε, and the sunlight is AM1.5G. The sphere is far smaller than the wavelength, and a value for a range is a mean over photon energy. The dip is the lowest clear local minimum from 390 to 750 nm, and its place is only rough.", "The lowest plasmon is taken as the first energy at which ε₁ rises through zero with an ε₂ under 2, or under 5 if that zero is sharp. The strongest peak of energy loss can lie far higher."], "values": {"unscreened_plasma_energy_of_free_electrons_eV": 3.37, "least_unscreened_plasma_energy_over_polarisations_eV": 2.88, "polarisation_of_plasmon_and_onset": "along c", "lowest_plasmon_eV": 2.28, "interband_onset_eV": null, "width_of_clear_window_above_plasmon_eV": 0.0, "reflectance_percent": {"450 nm": 34, "550 nm": 32, "633 nm": 38, "650 nm": 40}, "permittivity_at_633_nm": {"ε1": 1.3, "ε2": 7.4}, "dip_in_reflectance": {"wavelength_nm": 530, "reflectance_percent": 29}, "interband_ε2": {"0.5 eV": 53, "0.75 eV": 44, "1 eV": 28, "1.25 eV": 14, "1.5 eV": 9.4, "2 eV": 7.3, "3 eV": 7.9, "5 eV": 8.8}, "colour_CIELAB": {"L*": 65, "a*": 7, "b*": 1, "C*": 7}, "sunlight_absorbed_by_an_opaque_piece_percent": 50, "daylight_through_a_10_nm_film_percent": 51, "width_of_hyperbolic_range_eV": 0.0, "absorption_of_a_small_sphere_in_water_um2_per_um3": {"400 to 700 nm": 20, "700 to 1350 nm": 8.9}, "mean_interband_ε2_from_800_to_2500_nm": 28}, "structure": {"cell": {"a": 7.103, "c": 4.018}, "sites": [["Y", "4g", 0.182, 0.682, 0], ["B", "4e", 0, 0, 0.2032], ["B", "4h", 0.4127, 0.9127, 0.5], ["B", "8j", 0.0385, 0.1757, 0.5]], "relaxed_in": "r²SCAN", "starting_structure": "a calculated one from the Materials Project"}, "ground_state": {"method": "r²SCAN", "program": "dft", "energy_above_hull_meV_per_atom": 0, "magnetic_order": "none"}, "notes_on_the_results": {"notes": ["The free electrons' plasma energy is 3.37 eV (2.9 across c and 4.2 along c). The plasmon is given for light polarised along c, where the crystal conducts best. With the transitions between bands, the lowest plasmon lies at 2.28 eV, where that polarisation's ε₁ rises through zero and ε₂, with the free electrons' part, is 4.4. With such a loss a zero counts only if its width is under a fifth of its energy, and this one's is 0.45 eV. By axis, the lowest plasmons are: none under 8 eV (a zero at 0.75 eV is too damped) across c and 2.28 eV along c.", "Up to 8 eV, the mean ε₂ of the transitions between bands has a local peak of 10 at 4.5 eV. For light polarised along c, the ε₂ of the transitions between bands is already over 1 at 0.3 eV, the lowest energy that is looked at, so no onset is given. It is over 1 at the plasmon, so no clear window, in which it would stay under 1, opens there.", "At 633 nm, by axis, ε is 3.7 + 8.2i across c and −3.4 + 6.0i along c. Depending on the polarisation, it reflects 33% across c and 50% along c, a contrast of 17 points.", "Between 0.5 and 5 eV, a small sphere of it in water absorbs with its most prominent peak at 2.19 eV, where its cross-section for each volume is 23 μm² per μm³ and ε is −1.5 + 4.9i for the polarisation that absorbs most. By 5 eV that cross-section has risen further, to 39. The sphere's plasmon needs ε₁ near −3.5 and a small ε₂.", "From 1.59 eV to 2.27 eV, ε₁ is negative for one polarisation and positive for another, and that is the widest of several such stretches. But to count as hyperbolic it has to be larger in size than ε₂ in both, and no such range is 0.05 eV wide. Within that stretch it comes nearest at 2.02 eV, where ε is 4.1 + 8.2i across c and −3.0 + 5.9i along c."]}, "run_times": {"this_property": ["r²SCAN single point with independent-particle optics (20 atoms, 300 k-points, 89 empty bands): 13 min on 4 vCPUs (AMD EPYC)."]}}